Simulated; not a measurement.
{"formula": "Cs2(N3)Br", "space_group": "P4/mbm", "property": "relaxed structure and formation energy", "method": {"name": "r²SCAN+rVV10", "program": "dft", "known_error": "On compounds with a large volume per atom in our tests, it missed measured formation enthalpies by 0.06 eV per atom and volumes by 1.7% on average. Its competing phases and elements may have used one too. Put on one zero, their energies agreed within 0.13 meV per atom in nine of ten, but about one magnetic run in fifty ended in another state."}, "notes": ["A learned potential took the relaxation's first steps, and DFT finished it. No distortion of lower symmetry was looked for, except any that an order of spins or orbitals brings, so the crystal may be unstable against one.", "The hull is built from a list of measured and predicted phases of these elements, in the same method. Most of those were relaxed by a learned potential and then loosely by DFT, which in a few left the potential's cell as it was.", "A label such as N1 counts that element's sites, in the structure's order.", "The formation energy is relative to bcc Cs, N₂ molecules and solid Br₂.", "Our list of phases has no other structure of this formula, so none was compared.", "r²SCAN makes azides too stable beside N₂. In our tests without dispersion, 11 metal azides all came out below their measured formation enthalpies (Gray and Waddington, 1956, Proc. R. Soc. Lond. A 235, 106), by 0.5 to 1.1 eV for each N₃ group. So an azide can seem stable though the real one would release energy by giving off N₂.", "The gap in r²SCAN+rVV10 is typically 20 to 30% too narrow, by our tests."], "values": {"formation_energy_eV_per_atom": -0.861, "energy_above_hull_meV_per_atom": 0, "cohesive_energy_eV_per_atom": 3.77, "band_gap_eV": 4.43, "gap_is_direct": true, "least_direct_gap_eV": 4.43, "density_g_per_cm3": 4.02, "volume_Å3_per_atom": 26.67, "magnetic_order": "none", "dimensions_of_bonding": 3, "is_polar": false, "nearest_neighbours_Å": {"N–N": 1.18, "Cs–N": 3.2, "Cs–Br": 3.72}, "neighbours": {"Cs": "4 N at 3.20 Å and 4 Br at 3.72 Å [4 more N at 3.75 Å]", "N1": "2 N at 1.18 Å (180° apart)", "N2": "1 N at 1.18 Å and 4 Cs at 3.20 Å", "Br": "8 Cs at 3.72 Å"}, "lowest_mixture_of_other_formulas": [{"formula": "CsN3", "space_group": "I4/mcm", "share_of_atoms": 0.667, "formation_energy_eV_per_atom": -0.25, "structure_is_from": "the Materials Project"}, {"formula": "CsBr", "space_group": "Pm-3m", "share_of_atoms": 0.333, "formation_energy_eV_per_atom": -2.06, "structure_is_from": "the Materials Project"}], "energy_above_that_mixture_meV_per_atom": -8}, "structure": {"cell": {"a": 6.266, "c": 8.15}, "sites": [["Cs", "4e", 0, 0, 0.2462], ["N", "2c", 0, 0.5, 0.5], ["N", "4h", 0.1329, 0.6329, 0.5], ["Br", "2d", 0, 0.5, 0]], "relaxed_in": "r²SCAN+rVV10", "before_relaxation": {"source": "a calculated one from the Materials Cloud three-dimensional crystals database, as copied in the data set Massive Atomic Diversity", "space_group": "P4/mbm", "cell": {"a": 6.245, "c": 8.134}, "sites": [["Cs", "4e", 0, 0, 0.2471], ["N", "2c", 0, 0.5, 0.5], ["N", "4h", 0.1338, 0.6338, 0.5], ["Br", "2d", 0, 0.5, 0]]}}, "notes_on_the_results": {"notes": ["The relaxed crystal is itself among the listed phases, one built by analogy with a form of Rb₂N₃I.", "No moments survive from a start with parallel spins.", "The band gap is direct, at Z."]}, "run_times": {"relaxation_and_ground_state": ["r²SCAN+rVV10 single point, 2 runs (12 atoms): 9 s (108 k-points) and 11 s (36 k-points, spin-polarised) on 4 vCPUs.", "r²SCAN+rVV10 relaxation (12 atoms, 36 k-points, 6 steps): 12 s on 4 vCPUs (Intel Xeon).", "r²SCAN+rVV10 single point with band energies (12 atoms, 36 k-points, bands at 65 k-points): 8 s on 16 vCPUs (AMD EPYC).", "r²SCAN+rVV10 single point with band energies (12 atoms, 36 k-points, bands at 17 k-points): 17 s on 4 vCPUs (Intel Xeon).", "Together these used 5.4 vCPU-minutes."]}}